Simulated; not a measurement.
{"film": "amorphous In–Ga oxide (In:Ga = 1:1)", "defect": "an oxygen vacancy", "method": "Plane-wave PAW DFT in VASP 6.6.1, with the potentials In_d, Ga_d_GW, Zn, O and H, at 450 eV, in a periodic amorphous cell of about 72 metal atoms, made self-consistent at the one k-point (¼, ¼, ¼). Each run begins with a rough one in PBEsol, which in a charged cell gives a BRMIX warning, as it starts from neutral atoms. Every run is a single point at a structure that r²SCAN relaxed in our DFT code, in a cell that a learned potential had quenched. A defect's structure is a minimum from a search about one site. It needn't be the lowest there, nor its charge the stable one. The cell has one defect for about 100 O, and a uniform background cancels any charge. Its O are matched to the perfect film's by the least movement, which also names any vacant site, and a distance from the defect is from the nearest of that site and its H. r²SCAN and LAK are meta-GGAs, and HSE06 is a screened hybrid. A shift is a core electron's binding energy, as XPS sees it, less its element's mean in the perfect cell. An initial-state shift has no hole, and is that of the depth of r²SCAN's 1s level, for the metals too. A shift with the hole comes from the cost in total energy of taking an electron from one atom's O 1s, In 3d, Ga 2p or Zn 2p shell and out of the cell, while the valence electrons relax, without spin, and the atoms and the other core electrons are held. That cost less the 1s level's depth is set against its mean over eight O, or two atoms of that metal, drawn at random from the perfect cell, and the difference is added to the initial-state shift. A defect's cell is aligned with the perfect one on the levels of the half of the atoms that lie furthest from the defect. The atoms described are any hydroxyl's O, the nearest metal to any H on metal and, where electrons are trapped, the nearby metal or pair of metals whose spheres gain most s electrons in r²SCAN. Beside an H, those must also match the metals that hold the electrons in our DFT code. If that leaves no O or no metal, the most changed one is added, which is that within 4 Å whose 1s level the defect moves most, up or down. In, Ga and Zn count as bonded to O within 2.65, 2.35 and 2.5 Å, and to H within 2.45, 2.2 and 2.25, and H to O within 1.3.", "film's_making": "The film is modelled by 8 cubic, periodic and stoichiometric cells of 180 atoms, with no surface and no hydrogen of their own. A learned potential cooled each from a melt, at 10 K/ps from 1,900 to 700 K, at no pressure. r²SCAN relaxed the cells to zero pressure, though a cube keeps a shear stress of about 1 GPa, and aged them: it put a vacancy (neutral, and +2) or a proton at each O, or a hydride beside each metal atom, relaxed, undid that and relaxed again, and kept any form that was over 0.04 eV lower with no O–O or metal–metal bond. A wider search can still find lower ones. A sputtered or ALD film isn't made so, and its structure may differ.", "known_errors": "An initial-state shift can have the wrong sign beside a defect: in our first 450 or so defects, r²SCAN's hole added 0.4 to 1.0 eV at a hydroxyl, and took 0.3 to 1.0 eV from a metal with trapped electrons, 0.2 ± 0.1 from a hydride's metal and 0.1 ± 0.2 from an O beside a vacancy. Beside a charged defect that was alone, with no free carriers, the shifts would be roughly 0.2 eV higher for each positive charge and lower for each negative one, which can be 100% of them, and that isn't added. The few drawn atoms leave the zero of the shifts with a hole unsure by about 0.04 eV, or 8% of a shift of 0.5 eV. In five defects' cells, a cutoff of 600 eV or four k-points moved r²SCAN's shifts by at most 0.01 eV, or 2% of their mean size. Between gases, such shifts were within about 5% of those of PySCF with all electrons, though each metal had only two or three gases. No larger cell was tried, and no second code has repeated a film.", "lab_check": "Against hydroxyls' measured O 1s shifts in eight crystalline hydroxides and oxyhydroxides, r²SCAN's were 14% (0.16 eV) off on average, mostly too small, which passes our bar of 25%. LAK's and HSE06's were 12% off. In amorphous InGaZnO₄, ZnGa₂O₄ and ZnAl₂O₄, seven separations of O 1s from a metal's line, less the same in that metal's own oxide, were 92% (0.23 eV) off in r²SCAN, which misses that bar, though the sources themselves scatter by 0.1 to 0.3 eV. The shifts of metal–metal bonds in GaSe and InSe had the right sign and were 33% too small, but are too few for a test. No shift at a vacancy or a hydride was checked.", "series": "XPS shifts: oxygen vacancies in amorphous In–Ga oxide (In:Ga = 1:1)", "cell": {"name": "cell 1, site 124", "atoms_with_no_defect": "In36 Ga36 O108", "side_Å": 13.14, "film's_density_g/cm³": 6.02}, "charge": "+2", "metals_about_the_vacant_site_in_the_perfect_film": "In2Ga", "atoms_within_4_Å_of_the_defect_or_described_below,_by_their_numbers_in_this_cell,_xyz_in_Å": "the vacant site: 0.00 0.00 0.00; O 81: 0.68 1.43 -1.19; In 29: 2.08 0.22 -0.29; O 97: 1.39 -0.94 1.30; In 17: -0.02 -0.42 2.68; O 127: -1.14 1.26 2.29; Ga 36: -0.91 2.37 -1.60; Ga 51: -2.02 -0.88 -2.11; O 153: -1.96 0.95 -2.26; Ga 48: -1.39 -2.80 0.49; O 94: 0.20 -3.19 -0.27; O 131: -2.54 -1.88 -0.62; O 165: -1.25 -2.07 2.21; Ga 59: 1.77 -2.71 0.57; O 108: 2.74 -1.72 -0.77; O 146: -0.41 -1.45 -2.96; O 147: -1.69 3.13 -0.10; Ga 70: -1.10 2.99 1.61; O 164: -3.47 0.14 0.90; O 174: 2.41 1.81 2.41; Ga 49: 1.86 2.51 -2.37; O 145: 3.22 1.34 -1.83", "about_this_form": ["A wider search in r²SCAN has since found a lower form at this site and charge.", "The perfect film here is a lower form of the cell, to which the search for this defect led, though the drawn atoms are the first form's.", "The film doesn't go back once this defect is undone, so its changes include a lasting rearrangement."], "atoms": [{"line": "O 1s of atom 174", "is": "the most changed O within 4 Å", "neighbours_(and_how_many_O_each_metal_has)": "Ga at 1.84 Å (4 O), Ga at 1.88 Å (5 O), In at 2.24 Å (5 O)", "from_the_defect_Å": 3.86, "in_the_perfect_film": "Ga at 1.89 Å (4 O), Ga at 1.91 Å (4 O), In at 2.40 Å (5 O)", "moved_from_there_Å": 0.41, "initial-state_shift_in_r²SCAN_eV": -0.13, "of_which_the_change_from_the_perfect_film_eV": -0.51, "shift_with_the_hole_eV": {"r²SCAN": -0.01, "LAK": 0.02, "HSE06": -0.02}}, {"line": "Ga 2p of atom 49", "is": "the most changed metal within 4 Å", "neighbours": "O at 1.86, 1.88, 1.90, 1.98 and 1.98 Å; nearest metal Ga at 2.88 Å", "from_the_defect_Å": 3.92, "in_the_perfect_film": "O at 1.85, 1.86, 1.87, 1.97 and 2.13 Å; nearest metal Ga at 2.91 Å", "moved_from_there_Å": 0.44, "initial-state_shift_in_r²SCAN_eV": -0.36, "of_which_the_change_from_the_perfect_film_eV": -0.23, "shift_with_the_hole_eV": {"r²SCAN": -0.39, "LAK": -0.38, "HSE06": -0.4}}], "other_atoms_within_4_Å": {"columns": "the atom (and its neighbours), its distance from the defect in Å, its initial-state shift in r²SCAN, and the change in that from the perfect film, in eV", "rows": ["O 81 (InGa2) 1.98 -0.26 -0.05", "In 29 (5 O) 2.11 0.20 0.03", "O 97 (In2Ga, was In3Ga) 2.12 0.02 0.00", "In 17 (4 O, was 5 O) 2.72 0.29 -0.07", "O 127 (In2Ga) 2.85 0.03 -0.23", "Ga 36 (5 O) 3.00 -0.09 0.02", "Ga 51 (4 O) 3.05 0.17 0.06", "O 153 (InGa2) 3.14 -0.27 0.21", "Ga 48 (4 O) 3.16 -0.01 -0.01", "O 94 (InGa2) 3.21 -0.30 0.06", "O 131 (Ga3) 3.22 0.30 -0.04", "O 165 (InGa2) 3.28 0.45 -0.08", "Ga 59 (5 O) 3.28 -0.28 0.19", "O 108 (InGa2) 3.32 0.21 0.44", "O 146 (InGa2) 3.32 0.32 0.26", "O 147 (InGa2) 3.56 -0.26 -0.11", "Ga 70 (4 O) 3.57 -0.08 -0.23", "O 164 (In2Ga) 3.59 -0.94 -0.29", "O 145 (In3Ga) 3.94 0.09 -0.18"]}, "initial-state_shifts_in_r²SCAN_of_the_cell's_107_O": {"mean_change_from_the_perfect_film_of_the_13_within_4_Å_eV": -0.04, "greatest_eV": {"here": 0.69, "at_the_same_sites_in_the_perfect_film": 0.72}, "number_over_+0.8_eV": {"here": 0, "at_the_same_sites_in_the_perfect_film": 0}}, "rough_addition_to_the_shifts_beside_the_defect_if_it_were_alone,_with_no_background_or_free_carriers,_as_a_point_charge_in_the_film's_calculated_static_permittivity_eV": 0.39, "mean_seconds_for_one_hole_on_16_vCPUs,_with_the_last_two_starting_from_r²SCAN's_orbitals": {"the start in PBEsol": 216, "r²SCAN": 369, "LAK": 503, "HSE06": 2358}, "run_times": ["r²SCAN ground state, with core levels and field gradients, in VASP, 2 runs (179 to 180 atoms): 774 to 970 s each on 16 vCPUs (AMD EPYC).", "single points with a core hole in r²SCAN, then LAK, then HSE06, in VASP, 2 runs (179 atoms): 2,646 to 4,251 s each on 16 vCPUs (AMD EPYC).", "LAK ground state, with core levels and field gradients, in VASP (179 atoms): 1,045 s on 16 vCPUs (AMD EPYC).", "HSE06 ground state, with core levels and field gradients, in VASP (179 atoms): 3,436 s on 16 vCPUs (Intel Xeon)."]}